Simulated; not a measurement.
{"formula": "Mn(SCN)2", "space_group": "C2/m", "property": "magnetic ordering temperature, exchange couplings and magnons", "method": {"name": "r²SCAN linear response, with a classical Monte Carlo", "program": "The DFT code and UppASD 6.0.2"}, "notes": ["The spins are turned slightly, with all the electrons free to relax, and the energy is mapped on E = −Σ J e·e over pairs of unit vectors, so a positive J favours parallel spins.", "The magnons are from linear spin-wave theory without anisotropy.", "The Curie–Weiss temperature is much rougher than an ordering temperature, and can have the wrong sign where couplings compete.", "A coupling's neighbours are the number of such pairs that an atom of its first site has, on average.", "With the same couplings, quantum spins S would have mean-field and Curie–Weiss temperatures (S + 1)/S times as large as these classical ones.", "The remaining notes are on the crystal's structure and ground state.", "Without a U, the gap in r²SCAN+rVV10 of a compound with moments on an open d shell can be several times too narrow.", "r²SCAN+rVV10 can choose the wrong magnetic order, or give one to a crystal that really has none."], "values": {"neel_temperature_K": 92, "mean_field_temperature_K": 173, "curie_weiss_temperature_K": -218, "model_keeps_the_order": true, "magnon_bandwidth_meV": 21, "fastest_magnon_speed_km_per_s": 17, "slowest_magnon_speed_km_per_s": 3.0, "mean_spins_with_what_they_induce_μB": {"Mn": 4.95}, "chief_couplings": [{"pair": "Mn–Mn", "distance_Å": 3.85, "neighbours": 2, "spins": "parallel", "J_meV": -2.7}, {"pair": "Mn–Mn", "distance_Å": 5.66, "neighbours": 4, "spins": "opposed", "J_meV": -12.3}, {"pair": "Mn–Mn", "distance_Å": 9.18, "neighbours": 4, "spins": "opposed", "J_meV": -0.27}, {"pair": "Mn–Mn", "distance_Å": 9.18, "neighbours": 4, "spins": "opposed", "J_meV": -0.08}]}, "measured": ["Measured: Curie-Weiss temperature -115 K (from the magnetic susceptibility, on a powder).", "Measured: Néel temperature 28 K (from the magnetic susceptibility, on a powder)."], "structure": {"cell": {"a": 10.653, "b": 3.846, "c": 6.11, "beta": 103.22}, "sites": [["Mn", "2a", 0, 0, 0], ["C", "4i", 0.2424, 0, 0.7802], ["N", "4i", 0.1419, 0, 0.8273], ["S", "4i", 0.3829, 0, 0.7162]], "relaxed_in": "r²SCAN+rVV10", "starting_structure": "a calculated one from the Open Quantum Materials Database"}, "ground_state": {"method": "r²SCAN+rVV10", "program": "dft", "energy_above_hull_meV_per_atom": 268, "magnetic_order": "antiferromagnetic"}, "notes_on_the_results": {"notes": ["In this calculation it is an insulator.", "All of one atom's couplings add up to: Mn +44.8 meV. In such a sum each counts as positive where it favours this order. The model fades them out between 7 and 14 Å, and each sum is of the faded ones, though the chief couplings are given whole. In the model, parallel spins lie 51 meV per spin above this order, with the structure held.", "In the model this order is stable against every small turn, so no spiral, canting or other order lies lower.", "The response is on a k-mesh of 80 points, with a smearing of 0.05 eV.", "For Cr, Mn, Fe and Ni, r²SCAN's couplings are usually too strong (judging by Alaei et al., arXiv:2504.15764). Classical spins order too low, which partly hides that in the temperature."]}, "run_times": {"this_property": ["r²SCAN single point (14 atoms, 60 k-points, spin-polarised, light settings): 11 s on 4 vCPUs (AMD EPYC).", "r²SCAN single point with exchange couplings (14 atoms, 80 k-points, spin-polarised): 2.3 min on 16 vCPUs (Intel Xeon).", "UppASD, classical Heisenberg Monte Carlo temperature scan with the model's ground state and spin waves (2 spins and 96 couplings per cell, supercells of some thousands of spins): 97 s on 2 vCPUs (AMD EPYC).", "Together these used 40 vCPU-minutes."]}}